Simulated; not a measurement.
{"formula": "Y6Rh2Ga", "space_group": "Immm", "property": "plasma frequency and Fermi velocity", "method": {"name": "r²SCAN", "program": "The DFT code and BoltzTraP2 26.3.1", "known_error": "In our tests on 28 metals, its plasma frequencies missed the measured ones by 13% in the median and were mostly too high, most of all in the magnets Fe and FeSn, at 1.7 and 2.6 times the measured."}, "notes": ["BoltzTraP2 interpolated the bands from 591 irreducible k-points. The sums over the Fermi surface are at 300 K, without spin–orbit coupling. The plasma frequency is Drude's, unscreened. All electrons are taken to have one mean free path λ, which isn't calculated. Correlations that make electrons heavier are left out."], "structure": {"cell": {"a": 9.353, "b": 9.64, "c": 10.166}, "sites": [["Y", "8l", 0, 0.3053, 0.2388], ["Y", "8m", 0.1915, 0, 0.17], ["Y", "8n", 0.2815, 0.3223, 0], ["Rh", "4g", 0, 0.1675, 0], ["Rh", "4i", 0, 0, 0.3701], ["Ga", "2b", 0, 0.5, 0.5], ["Ga", "2d", 0.5, 0, 0.5]], "relaxed_in": "r²SCAN", "starting_structure": "a calculated one from the Alexandria database"}, "values": {"plasma_frequency_eV": 1.59, "rms_fermi_velocity_1e5_m_per_s": 1.88, "resistivity_times_mean_free_path_1e-16_ohm_m2": 40.2, "lowest_plasma_frequency_eV": 1.43, "highest_plasma_frequency_eV": 1.88, "resistivity_times_mean_free_path_along_best_axis_1e-16_ohm_m2": 28.8, "resistivity_times_mean_free_path_along_worst_axis_1e-16_ohm_m2": 50.8}, "ground_state": {"method": "r²SCAN", "program": "dft", "energy_above_hull_meV_per_atom": 21, "magnetic_order": "none"}, "notes_on_the_results": {"notes": ["The plasma frequency is 1.88 eV along a, 1.43 along b and 1.43 along c, with a root mean square of 1.59. On their own k-mesh, these sums have 0.70 states per eV and atom at the Fermi level.", "The resistivity times λ is 28.8 × 10⁻¹⁶ Ω m² along a, 49.3 along c and 50.8 along b, with a harmonic mean of 40.2."]}, "run_times": {"this_property": ["r²SCAN single point with band energies, 7 runs (18 atoms, 96 k-points): from 16 s (bands at 38 k-points) to 2.6 min (bands at 591 k-points) on 16 vCPUs (Intel Xeon), summing to 7.9 min.", "BoltzTraP2, band interpolation and Boltzmann transport, 4 runs (18 atoms, 9 bands): from 2 s (38 irreducible k-points) to 3 s (591 irreducible k-points) on 4 vCPUs (AMD EPYC), summing to 10 s.", "Together these used 2.1 vCPU-hours."]}}